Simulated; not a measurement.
{"formula": "AcNpTiO6", "space_group": "P312", "property": "magnetic ground state among collinear orders", "method": {"name": "r²SCAN", "program": "dft", "known_error": "On compounds of Ce, Yb and the actinides in our tests, it told rightly whether a magnet has a net moment or is an antiferromagnet in 29 of 41, and gave moments to 30 of 43 that have no magnetic order."}, "notes": ["The moments are spins alone, and a site's is that within a sphere whose radius is about 0.4 of its atom's shortest bond.", "The values with spin–orbit coupling rest on a further run, with no atom moved and the spins started along c. All the others leave it out. A small change in an actinide's spin doesn't show that the coupling matters little.", "A partly filled 5f shell has several states in r²SCAN, and a calculation can end in one that is up to 0.1 eV per atom above the lowest, with another gap and another ranking of the magnetic orders.", "The moments on neptunium are the spins alone, without the orbital moment, which opposes the spin and is usually as large or larger. The real moments on neptunium, and their order, may be quite different, or they may vanish.", "r²SCAN puts the filled 5f levels of neptunium too high and the empty ones too low, so the real gap may be much wider than r²SCAN's, as it was by 1.5 to 2 eV in our tests of three dioxides.", "With spin–orbit coupling a gap in r²SCAN is usually too narrow, so it needn't be nearer the real one than the gap without."], "caution": "Some of these results are doubtful; see the notes after them.", "values": {"magnetic_order": "ferromagnetic", "kind_of_order_is_decided_in_this_method": false, "net_moment_μB_per_formula_unit": 2.0, "magnetisation_T": 0.17, "site_moments_μB": {"Np": 1.79, "O": -0.03}, "with_spin_orbit": {"sizes_of_spin_moments_μB": {"Np": 1.66}, "net_spin_moment_μB_per_formula_unit": 1.89}, "without_it_on_the_same_k_points": {"sizes_of_spin_moments_μB": {"Np": 1.79}, "net_spin_moment_μB_per_formula_unit": 2.0}, "list_of_orders": [{"order": "spins opposed in all of the Np–Np pairs at 5.28 Å and none at 5.48 Å", "energy_meV_per_magnetic_atom": -0.1}, {"order": "spins opposed in half of the Np–Np pairs at 5.28 Å and none at 5.48 Å", "energy_meV_per_magnetic_atom": -0.1}, {"order": "parallel spins", "energy_meV_per_magnetic_atom": 0}, {"order": "spins opposed in all of the Np–Np pairs at 5.28 Å and 1/3 at 5.48 Å", "energy_meV_per_magnetic_atom": 3.2}]}, "structure": {"cell": {"a": 5.476, "c": 5.276}, "sites": [["Ac", "1a", 0, 0, 0], ["Np", "1d", "1/3", "2/3", 0.5], ["Ti", "1f", "2/3", "1/3", 0.5], ["O", "6l", 0.3827, 0.0206, 0.2904]], "relaxed_in": "r²SCAN", "starting_structure": "a calculated one from the Alexandria database"}, "ground_state": {"method": "r²SCAN", "program": "dft", "energy_above_hull_meV_per_atom": 67}, "notes_on_the_results": {"notes": ["By their coarse meshes of k-points, the list's energies can be several meV off.", "The magnetic order is undecided, since the lowest states are too close to rank with confidence. One of them has opposed spins and no net moment, and the values are for another.", "No state is clearly lower than this one, of those found from seven collinear starts. The list's distances and energies, per Np, are from rougher runs with fewer k-points, on the structure relaxed from parallel spins. With the full k-points, and relaxed only where that promised a gain, the best other state lies 0.1 meV per Np lower. That is so slight that parallel spins are shown by convention. The gap depends on the order: in r²SCAN and on the same k-points, another state, with opposed spins and no net moment, has a gap that is 0.07 eV wider. In the rougher runs, an opposed order at +3.2 meV per Np has a gap in r²SCAN that is 0.12 eV wider than parallel spins'. The list leaves out further states, from +6.7 up.", "A run with spin–orbit coupling can settle in several states, so it was started both afresh and from the saved density of a run without the coupling. The start from the density gives the values with the coupling, since it ended 106 meV per Np atom below the fresh start, which had a gap of 0.16 eV. These starts can't rule out a still lower state. Each run that read the density was on the DFT code, and its time includes a repeat of the run that saved it."]}}